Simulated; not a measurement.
{"formula": "Nb4SiTe4", "space_group": "Pbam", "property": "lattice thermal conductivity", "of": {"temperature_K": 600}, "method": {"name": "the phonons' Boltzmann equation with three-phonon, four-phonon and isotope scattering but none by electrons, and wave-like tunnelling between branches, on forces from r²SCAN+rVV10", "program": "The DFT code, phono3py 4.13 and FourPhonon 1.3, with our own scripts for the force constants", "known_error": "In our test on six metals, against the lattice's part in published calculations that have the electrons' scattering, three came within 15% and three were about 2 to 4 times too high, and four carbides and nitrides that we checked for their high values were 4 to 9 times too high."}, "notes": ["The crystal is taken as perfectly ordered, and any mixing of its elements on one kind of site, as in a solid solution, would usually lower the conductivity, and greatly if their masses differ widely.", "The conductivity is a mean over directions, for the perfect lattice as it is at 0 K, whether or not that survives to this temperature.", "The force constants were fitted to the forces in 40 randomly displaced supercells, without the long-range forces of Born charges, which need a gap.", "Across weak bonds the value is the least sure: in three layered crystals, other random supercells moved it by 11 to 24%, and the ratio of the best direction to the worst by up to 37%.", "The strongest bonds set the cubic forces' share, which says little of a loosely held atom.", "The carriers' medians are weighted by the heat that each mode carries, and that of the free path needn't be the product of the other two. These medians follow whichever modes still carry the heat, so more scattering can raise them.", "The carriers' speed along a direction is only its part that way, and the figures that name no direction are of the mean.", "Branches are counted from the lowest at each wavevector.", "The phonons' mesh has 135 wavevectors, and a listed mode's share of the heat is that of all its equivalent wavevectors together. The modes nearest Γ also stand for the longer waves that the mesh misses, so their shares, and those of the lowest frequencies, depend on the mesh.", "Tunnelling between branches is in the conductivity, and is left out of the shares of the heat and of the medians.", "The grains' walls are taken to scatter every phonon. The values by axis within one grain include tunnelling.", "An element's sites are numbered in the order in which the structure lists them.", "The heat capacity and the diffusivity too are the vibrations' alone.", "The supercells' electrons are smeared by 0.2 eV, which weakens any anomaly that comes from the Fermi surface.", "Wavevectors q are in the reciprocal axes of the conventional cell.", "The values leave out spin–orbit coupling."], "caution": "The crystal's structure or ground state is in some doubt; see the notes after the results.", "structure": {"cell": {"a": 10.635, "b": 18.392, "c": 4.834}, "sites": [["Nb", "4g", 0.0623, 0.1202, 0], ["Nb", "4g", 0.2091, 0.965, 0], ["Nb", "4h", 0.1038, 0.89, 0.5], ["Nb", "4h", 0.1913, 0.0605, 0.5], ["Si", "4e", 0, 0, 0.25], ["Te", "4g", 0.1764, 0.8124, 0], ["Te", "4g", 0.1711, 0.6033, 0], ["Te", "4h", 0.1034, 0.2065, 0.5], ["Te", "4h", 0.1432, 0.4385, 0.5]], "relaxed_in": "r²SCAN+rVV10", "starting_structure": "a calculated one from the Materials Project"}, "values": {"conductivity_W_per_m_K": 3.7, "conductivity_by_axis_W_per_m_K": {"a": 0.66, "b": 0.69, "c": 9.8}, "isotopically_pure_conductivity_W_per_m_K": 3.8, "conductivity_in_100_nm_grains_W_per_m_K": 2.5, "conductivity_by_axis_within_one_100_nm_grain_W_per_m_K": {"a": 0.31, "b": 0.33, "c": 6.9}, "frequency_below_which_heat_is_carried_in_100_nm_grains_cm-1": {"50%": 45, "90%": 306}, "percent_of_heat_by_the_lowest_three_branches_in_100_nm_grains": 28, "lattice_thermal_diffusivity_mm2_per_s": 2.4, "isochoric_heat_capacity_MJ_per_m3_K": 1.54, "heat_carriers": {"median_free_path_nm": 59, "median_speed_km_per_s": 2.1, "median_lifetime_ps": 14, "percent_of_heat_capacity_that_carries_half_the_heat": 1.4}, "heat_carriers_along_the_best_direction": {"median_speed_km_per_s": 2.2, "median_lifetime_ps": 14, "percent_of_heat_capacity_that_carries_half_the_heat": 1.4}, "heat_carriers_along_the_worst_direction": {"median_speed_km_per_s": 1.2, "median_lifetime_ps": 84, "percent_of_heat_capacity_that_carries_half_the_heat": 0.07}, "frequency_below_which_heat_is_carried_cm-1": {"50%": 44, "90%": 169}, "percent_of_heat_by_frequency_cm-1": {"0 to 50": 70, "50 to 100": 16, "100 to 150": 2, "150 to 200": 3, "200 to 250": 1, "250 to 300": 0, "300 to 350": 2, "350 to 400": 2, "over 400": 3}, "percent_of_heat_by_branch": {"1": 12, "2": 11, "3": 9, "4": 6, "5": 11, "6": 7, "7 to 108": 43}, "modes_that_carry_the_most_heat": [{"branch": 7, "at": "q = (1/5, 1/3, 1/9)", "equivalent_wavevectors": 8, "frequency_cm-1": 44, "speed_km_per_s": 4.9, "lifetime_ps": 14, "percent_of_heat": 3.9}, {"branch": 7, "at": "q = (2/5, 1/3, 1/9)", "equivalent_wavevectors": 8, "frequency_cm-1": 45, "speed_km_per_s": 4.8, "lifetime_ps": 12, "percent_of_heat": 2.8}, {"branch": 8, "at": "q = (1/5, 1/3, 1/9)", "equivalent_wavevectors": 8, "frequency_cm-1": 45, "speed_km_per_s": 4.7, "lifetime_ps": 13, "percent_of_heat": 2.6}, {"branch": 8, "at": "q = (2/5, 1/3, 1/9)", "equivalent_wavevectors": 8, "frequency_cm-1": 45, "speed_km_per_s": 4.7, "lifetime_ps": 13, "percent_of_heat": 2.5}, {"branch": 7, "at": "q = (0, 1/3, 1/9)", "equivalent_wavevectors": 4, "frequency_cm-1": 44, "speed_km_per_s": 5.0, "lifetime_ps": 14, "percent_of_heat": 2.3}, {"branch": 7, "at": "q = (1/5, 0, 1/9)", "equivalent_wavevectors": 4, "frequency_cm-1": 43, "speed_km_per_s": 5.0, "lifetime_ps": 13, "percent_of_heat": 2.2}, {"branch": 7, "at": "q = (0, 0, 1/9)", "equivalent_wavevectors": 2, "frequency_cm-1": 43, "speed_km_per_s": 5.2, "lifetime_ps": 14, "percent_of_heat": 1.6}, {"branch": 7, "at": "q = (2/5, 0, 1/9)", "equivalent_wavevectors": 4, "frequency_cm-1": 45, "speed_km_per_s": 4.8, "lifetime_ps": 12, "percent_of_heat": 1.4}], "heat_capacity_weighted_anharmonic_linewidth_percent_of_frequency": 2.1, "cubic_forces_at_classical_thermal_displacements_percent_of_harmonic": 21, "four_phonon_percent_of_heat_carrying_phonons_scattering": 6, "tunnelling_percent_of_conductivity": 2}, "ground_state": {"method": "r²SCAN+rVV10", "program": "dft", "energy_above_hull_meV_per_atom": 0, "magnetic_order": "none"}, "notes_on_the_results": {"notes": ["In r²SCAN+rVV10 the crystal has no gap, or one of under 0.1 eV. Heat that electrons carry, which is most of a good metal's, is left out, and so is their scattering of phonons. In our test, InAs, InSb and black phosphorus, whose calculated gaps are under 0.1 eV, came within 13% of their measured conductivities. Cu, TiC and θ-TaN came within 15% of the lattice's part in published calculations that have that scattering, but W was 4 times as high. Al was about 2 to 3.5 times as high as published even without it. TiN, HfN, TaC and NbC, which were checked for their high values, were 4 to 9 times as high as published lattice parts.", "The conductivity would be 9% higher without four-phonon scattering, and 11% lower in the relaxation-time approximation.", "Our own correction for the longest sound waves, which phono3py's mesh samples poorly, gives 9% of the conductivity.", "By the fitted force constants, the lowest optical mode at Γ is 15 cm⁻¹, with 80% of its kinetic energy on Te (22% on Te1 and 21% on Te3) and 20% on Nb; and the lowest mode of the waves that double the cell, at q = (0, 1/2, 0), is 12 cm⁻¹, moving the atoms mostly along a, with 59% of its kinetic energy on Te (15% on Te2 and 15% on Te1) and 38% on Nb. Under 40 cm⁻¹ the fit can be off by tens of cm⁻¹, and can hide a weak instability. A mode can be low because its atoms are heavy, so these shares needn't show which atom is held most loosely.", "A separate calculation of its harmonic spectrum, by frozen waves, found no imaginary mode at its own wavevectors.", "The remaining notes are on the crystal's structure and ground state.", "The ground state's bands, in r²SCAN+rVV10, touch or overlap only slightly, and that functional can close a real gap."]}, "run_times": {"this_property": ["Drawing of randomly displaced supercells: 2 s on 4 vCPUs (Intel Xeon).", "r²SCAN+rVV10 single point, 44 runs: from 80 s (108 atoms, 10 k-points) to 7.0 min (144 atoms, 12 k-points) on 16 vCPUs, summing to 2.6 h.", "phono3py and FourPhonon, phonon Boltzmann transport with three-phonon scattering and randomly sampled four-phonon processes, after a fit of force constants to given forces (36 atoms, 135 three-phonon q-points): 8.8 min on 16 vCPUs (AMD EPYC).", "Together these used 44 vCPU-hours."]}}